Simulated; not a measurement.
{"formula": "Y3Rh2B2N3", "space_group": "I4/mmm", "property": "plasma frequency and Fermi velocity", "method": {"name": "r²SCAN", "program": "The DFT code and BoltzTraP2 26.3.1", "known_error": "In our tests on 28 metals, its plasma frequencies missed the measured ones by 13% in the median and were mostly too high, most of all in the magnets Fe and FeSn, at 1.7 and 2.6 times the measured."}, "notes": ["BoltzTraP2 interpolated the bands from 7322 irreducible k-points. The sums over the Fermi surface are at 300 K, without spin–orbit coupling. The plasma frequency is Drude's, unscreened. All electrons are taken to have one mean free path λ, which isn't calculated. Correlations that make electrons heavier are left out."], "values": {"plasma_frequency_eV": 3.0, "rms_fermi_velocity_1e5_m_per_s": 3.97, "resistivity_times_mean_free_path_1e-16_ohm_m2": 27.2, "lowest_plasma_frequency_eV": 2.67, "highest_plasma_frequency_eV": 3.16, "resistivity_times_mean_free_path_along_best_axis_1e-16_ohm_m2": 22.8, "resistivity_times_mean_free_path_along_worst_axis_1e-16_ohm_m2": 44.7}, "structure": {"cell": {"a": 3.635, "c": 19.883}, "sites": [["Y", "2a", 0, 0, 0], ["Y", "4e", 0, 0, 0.3798], ["Rh", "4d", 0, 0.5, 0.25], ["B", "4e", 0, 0, 0.1906], ["N", "2b", 0, 0, 0.5], ["N", "4e", 0, 0, 0.1157]], "relaxed_in": "r²SCAN", "starting_structure": "a calculated one from the Alexandria database"}, "ground_state": {"method": "r²SCAN", "program": "dft", "energy_above_hull_meV_per_atom": 16, "magnetic_order": "none"}, "notes_on_the_results": {"notes": ["The plasma frequency is 3.16 eV in the ab plane and 2.67 along c, with a root mean square of 3.00. On their own k-mesh, these sums have 0.29 states per eV and atom at the Fermi level.", "The resistivity times λ is 22.8 × 10⁻¹⁶ Ω m² in the ab plane and 44.7 along c, with a harmonic mean of 27.2."]}, "run_times": {"this_property": ["r²SCAN single point with band energies (10 atoms, 324 k-points, bands at 72 k-points): 12 s on 4 vCPUs (AMD EPYC).", "r²SCAN single point with band energies, 14 runs (10 atoms, 324 k-points): from 8 s (bands at 157 k-points) to 22 s (bands at 1,831 k-points) on 16 vCPUs (AMD EPYC), summing to 3.6 min.", "BoltzTraP2, band interpolation and Boltzmann transport, 5 runs (10 atoms, 5 bands): from 3 s (72 irreducible k-points) to 48 s (2,658 irreducible k-points) on 4 vCPUs (AMD EPYC), summing to 73 s.", "BoltzTraP2, band interpolation and Boltzmann transport (10 atoms, 5 bands, 7,322 irreducible k-points): 4.2 min on 32 vCPUs (AMD EPYC).", "Together these used 3.3 vCPU-hours."]}}